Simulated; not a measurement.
{"series": "Core levels of the products of the adsorption of compounds of Ga on Ru(0001), with a quarter layer of O in hcp hollows (2×2)", "what_changes": "the ligands", "about": "These values are gathered from the members' own records, and the series may have further members that aren't given here. A pair of members is compared in the methods that have both. The methods disagree on it if two put it in opposite orders, each by more than any stated margin, and it's otherwise too close to tell if one is within that margin. Signs are counted likewise. A percentage is null where the mean size is within the margin. Agreement between methods doesn't show that they're right.", "quantities": [{"quantity": "Ga 2p3/2 binding energy from the Fermi level, in eV", "methods_and_checks": ["Plane-wave PAW DFT in VASP 6.6.1, as the difference of total energies with and without a core hole, corrected on a surface for the hole's periodic images. Each functional takes the same structure, which r²SCAN+rVV10 in our DFT code relaxed, mostly from a learned potential's proposal. Each element's binding energies are tied to one measured line, so the functionals' agreement on their size shows little, and it's their changes between members that test them. The runs have a frozen core, and on our test molecules r²SCAN's 2p shifts of Al, Si, P and S were on average 6 to 7% larger than all-electron PySCF's, by up to 0.6 eV, and some metals' were off by as large a share or more. A small shift whose initial- and final-state parts nearly cancel can be off by a larger one. A member with unlike atoms of an element gives the sort that its note names. Unless the quantity names an element, that atom can be of another element from one member to the next, as the one that binds comes first. Outside metals each face has its own zero, its vacuum level, so a change of binding energy between faces includes that of their potentials, and spectra wouldn't show it as it stands. Members can differ in their site and coverage, and their own records have the known errors."], "members": [{"member": "GaCl3", "note": "2p3/2 of Ga in ClGa, bonded to Cl, and to 3 Ru of the surface; its sort is unchecked against measurements", "r²SCAN": 1116.72, "RPBE": 1116.7, "PBEsol": 1116.67}, {"member": "GaMe3", "note": "2p3/2 of Ga in CH3Ga, bonded to C, and to 3 Ru of the surface; its sort is unchecked against measurements", "r²SCAN": 1116.22, "RPBE": 1116.23, "PBEsol": 1116.2}, {"member": "GaEt3", "note": "2p3/2 of Ga in C4H10Ga, bonded to 2 C, and to 3 Ru of the surface; its sort is unchecked against measurements", "r²SCAN": 1115.92, "RPBE": 1115.93, "PBEsol": 1115.89}], "agreement": {"margin": 0.1, "all methods": {"on_each_member's_sign": {"agree": 3, "disagree": 0}, "on_each_pair's_order": {"agree": 3, "disagree": 0}}, "RPBE against r²SCAN": {"on_each_member's_sign": {"agree": 3, "disagree": 0}, "on_each_pair's_order": {"agree": 3, "disagree": 0}, "mean_difference": 0.0, "mean_absolute_difference_as_percent_of_the_mean_size": 0.0, "mean_absolute_difference_in_changes_between_members_as_percent_of_their_mean_size": 3.7}, "PBEsol against r²SCAN": {"on_each_member's_sign": {"agree": 3, "disagree": 0}, "on_each_pair's_order": {"agree": 3, "disagree": 0}, "mean_difference": -0.0333, "mean_absolute_difference_as_percent_of_the_mean_size": 0.0, "mean_absolute_difference_in_changes_between_members_as_percent_of_their_mean_size": 3.7}}}, {"quantity": "shift from the substrate's own line, of a surface atom that the species has changed, in eV", "methods_and_checks": ["Plane-wave PAW DFT in VASP 6.6.1, as the difference of total energies with and without a core hole, corrected on a surface for the hole's periodic images. Each functional takes the same structure, which r²SCAN+rVV10 in our DFT code relaxed, mostly from a learned potential's proposal. Each element's binding energies are tied to one measured line, so the functionals' agreement on their size shows little, and it's their changes between members that test them. The runs have a frozen core, and on our test molecules r²SCAN's 2p shifts of Al, Si, P and S were on average 6 to 7% larger than all-electron PySCF's, by up to 0.6 eV, and some metals' were off by as large a share or more. A small shift whose initial- and final-state parts nearly cancel can be off by a larger one. A member with unlike atoms of an element gives the sort that its note names. Unless the quantity names an element, that atom can be of another element from one member to the next, as the one that binds comes first. Outside metals each face has its own zero, its vacuum level, so a change of binding energy between faces includes that of their potentials, and spectra wouldn't show it as it stands. Members can differ in their site and coverage, and their own records have the known errors."], "members": [{"member": "GaCl3", "note": "3d5/2 of surface Ru bonded to 9 Ru, and to Ga of the species; its sort is unchecked against measurements", "r²SCAN": -0.59, "RPBE": -0.55, "PBEsol": -0.54}, {"member": "GaMe3", "note": "3d5/2 of surface Ru bonded to 9 Ru, and to C of the species; its sort is unchecked against measurements", "r²SCAN": -0.37, "RPBE": -0.34, "PBEsol": -0.33}, {"member": "GaEt3", "note": "3d5/2 of surface Ru bonded to 9 Ru, and to C of the species; its sort is unchecked against measurements", "r²SCAN": -0.43, "RPBE": -0.4, "PBEsol": -0.39}], "agreement": {"margin": 0.1, "all methods": {"on_each_member's_sign": {"agree": 3, "disagree": 0}, "on_each_pair's_order": {"agree": 2, "disagree": 0, "too_close_to_tell": 1}}, "RPBE against r²SCAN": {"on_each_member's_sign": {"agree": 3, "disagree": 0}, "on_each_pair's_order": {"agree": 2, "disagree": 0, "too_close_to_tell": 1}, "mean_difference": 0.0333, "mean_absolute_difference_as_percent_of_the_mean_size": 7.2, "mean_absolute_difference_in_changes_between_members_as_percent_of_their_mean_size": 4.5}, "PBEsol against r²SCAN": {"on_each_member's_sign": {"agree": 3, "disagree": 0}, "on_each_pair's_order": {"agree": 2, "disagree": 0, "too_close_to_tell": 1}, "mean_difference": 0.0433, "mean_absolute_difference_as_percent_of_the_mean_size": 9.4, "mean_absolute_difference_in_changes_between_members_as_percent_of_their_mean_size": 4.5}}}, {"quantity": "shift of the named atom's line from the free molecule's, in eV", "methods_and_checks": ["Plane-wave PAW DFT in VASP 6.6.1, as the difference of total energies with and without a core hole, corrected on a surface for the hole's periodic images. Each functional takes the same structure, which r²SCAN+rVV10 in our DFT code relaxed, mostly from a learned potential's proposal. Each element's binding energies are tied to one measured line, so the functionals' agreement on their size shows little, and it's their changes between members that test them. The runs have a frozen core, and on our test molecules r²SCAN's 2p shifts of Al, Si, P and S were on average 6 to 7% larger than all-electron PySCF's, by up to 0.6 eV, and some metals' were off by as large a share or more. A small shift whose initial- and final-state parts nearly cancel can be off by a larger one. A member with unlike atoms of an element gives the sort that its note names. Unless the quantity names an element, that atom can be of another element from one member to the next, as the one that binds comes first. Outside metals each face has its own zero, its vacuum level, so a change of binding energy between faces includes that of their potentials, and spectra wouldn't show it as it stands. Members can differ in their site and coverage, and their own records have the known errors."], "members": [{"member": "GaMe3", "note": "2p3/2 of Ga in CH3Ga, bonded to C, and to 3 Ru of the surface; counted from free GaMe3's Ga bonded to 3 C; its sort is unchecked against measurements", "r²SCAN": -1.73, "RPBE": -1.75, "PBEsol": -1.57}, {"member": "GaEt3", "note": "2p3/2 of Ga in C4H10Ga, bonded to 2 C, and to 3 Ru of the surface; counted from free GaEt3's Ga bonded to 3 C; its sort is unchecked against measurements", "r²SCAN": -1.63, "RPBE": -1.66, "PBEsol": -1.47}], "agreement": {"margin": 0.1, "all methods": {"on_each_member's_sign": {"agree": 2, "disagree": 0}, "on_each_pair's_order": {"agree": 0, "disagree": 0, "too_close_to_tell": 1}}, "RPBE against r²SCAN": {"on_each_member's_sign": {"agree": 2, "disagree": 0}, "on_each_pair's_order": {"agree": 0, "disagree": 0, "too_close_to_tell": 1}, "mean_difference": -0.025, "mean_absolute_difference_as_percent_of_the_mean_size": 1.5, "mean_absolute_difference_in_changes_between_members_as_percent_of_their_mean_size": 10.0}, "PBEsol against r²SCAN": {"on_each_member's_sign": {"agree": 2, "disagree": 0}, "on_each_pair's_order": {"agree": 0, "disagree": 0, "too_close_to_tell": 1}, "mean_difference": 0.16, "mean_absolute_difference_as_percent_of_the_mean_size": 9.5, "mean_absolute_difference_in_changes_between_members_as_percent_of_their_mean_size": 0.0}}}, {"quantity": "C 1s binding energy from the Fermi level, in eV", "methods_and_checks": ["Plane-wave PAW DFT in VASP 6.6.1, as the difference of total energies with and without a core hole, corrected on a surface for the hole's periodic images. Each functional takes the same structure, which r²SCAN+rVV10 in our DFT code relaxed, mostly from a learned potential's proposal. Each element's binding energies are tied to one measured line, so the functionals' agreement on their size shows little, and it's their changes between members that test them. The runs have a frozen core, and on our test molecules r²SCAN's 2p shifts of Al, Si, P and S were on average 6 to 7% larger than all-electron PySCF's, by up to 0.6 eV, and some metals' were off by as large a share or more. A small shift whose initial- and final-state parts nearly cancel can be off by a larger one. A member with unlike atoms of an element gives the sort that its note names. Unless the quantity names an element, that atom can be of another element from one member to the next, as the one that binds comes first. Outside metals each face has its own zero, its vacuum level, so a change of binding energy between faces includes that of their potentials, and spectra wouldn't show it as it stands. Members can differ in their site and coverage, and their own records have the known errors."], "members": [{"member": "GaMe3", "note": "1s of C in CH3, bonded to 3 H, and to Ru of the surface; its sort is unchecked against measurements", "r²SCAN": 282.42, "RPBE": 282.55, "PBEsol": 282.58}, {"member": "GaEt3", "note": "1s of C in C2H5, bonded to 2 H and C, and to Ru of the surface; its sort is unchecked against measurements", "r²SCAN": 282.71, "RPBE": 282.82, "PBEsol": 282.89}], "agreement": {"margin": 0.1, "all methods": {"on_each_member's_sign": {"agree": 2, "disagree": 0}, "on_each_pair's_order": {"agree": 1, "disagree": 0}}, "RPBE against r²SCAN": {"on_each_member's_sign": {"agree": 2, "disagree": 0}, "on_each_pair's_order": {"agree": 1, "disagree": 0}, "mean_difference": 0.12, "mean_absolute_difference_as_percent_of_the_mean_size": 0.0, "mean_absolute_difference_in_changes_between_members_as_percent_of_their_mean_size": 6.9}, "PBEsol against r²SCAN": {"on_each_member's_sign": {"agree": 2, "disagree": 0}, "on_each_pair's_order": {"agree": 1, "disagree": 0}, "mean_difference": 0.17, "mean_absolute_difference_as_percent_of_the_mean_size": 0.1, "mean_absolute_difference_in_changes_between_members_as_percent_of_their_mean_size": 6.9}}}]}